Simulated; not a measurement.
{"formula": "Ca3OsO6", "space_group": "P2_1/c", "property": "a calculation that gave no result", "of": {"calculation": "magnetocrystalline anisotropy", "settings": {"functional": "r2SCAN", "self-consistent": false}}, "method": {"name": "magnetocrystalline anisotropy, for the crystal as relaxed in r²SCAN", "program": "dft"}, "notes": ["The remaining notes are on the crystal's structure and ground state.", "The measured crystal that matches it was made under high pressure, and may be only metastable at normal pressure.", "The magnetic orders were compared without spin–orbit coupling, which is strong on Os, and can change which is lowest.", "r²SCAN can choose the wrong magnetic order, or give one to a crystal that really has none."], "caution": "The crystal's structure or ground state is in some doubt; see the notes after the results.", "structure": {"cell": {"a": 5.531, "b": 5.797, "c": 9.658, "beta": 124.6}, "sites": [["Ca", "2a", 0, 0, 0], ["Ca", "4e", 0.2249, 0.0614, 0.7447], ["Os", "2d", 0.5, 0, 0.5], ["O", "4e", 0.1603, 0.1811, 0.4434], ["O", "4e", 0.2654, 0.7261, 0.4321], ["O", "4e", 0.3889, 0.0478, 0.2745]], "relaxed_in": "r²SCAN", "starting_structure": "a measured one from the Crystallography Open Database"}, "ground_state": {"method": "r²SCAN", "program": "dft", "energy_above_hull_meV_per_atom": 0, "magnetic_order": "antiferromagnetic"}, "notes_on_the_results": {"notes": ["The anisotropy is not settled, since second variation couldn't be solved, and self-consistent runs alone aren't made for an order of so low a symmetry. The finest k-mesh has 45 points, with a smearing of 0.05 eV.", "The remaining notes are on the crystal's structure and ground state.", "The ground state's band edges weren't searched for again with spin–orbit coupling, so its gap with that may be too wide.", "Without a U, the gap in r²SCAN of a compound with moments on an open d shell can be several times too narrow."]}, "run_times": {"this_calculation": ["r²SCAN single point with force-theorem magnetic anisotropy, stopped by an error (40 atoms, 45 k-points, spin-polarised): 1.7 min on 16 vCPUs (AMD EPYC).", "r²SCAN single point (40 atoms, 45 k-points, spin-polarised): 35 s on 16 vCPUs (AMD EPYC).", "pymatgen, Ewald sums of magnetic dipoles: 1 s on 4 vCPUs (AMD EPYC).", "Together these used 36 vCPU-minutes."]}}